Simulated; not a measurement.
{"formula": "SCl2", "space_group": "P2_12_12_1", "property": "Bader charges", "method": {"name": "r²SCAN+rVV10, with Bader's analysis of the density", "program": "our DFT code", "known_error": "In our tests on over 100 crystals, our DFT code's and VASP's mean charges of an element differed by 0.01 e in the median, and by about 0.3 e at most, in perchlorates, where our DFT code's match a calculation with all the electrons."}, "notes": ["A Bader charge is not an oxidation state: in a salt it's usually smaller, and in an alloy it also counts how the atoms share the space.", "Our own script averages the atoms' charges, and gives any maximum of the density on a bond between two like atoms of a non-metal or metalloid to those atoms.", "The remaining notes are on the crystal's structure and ground state.", "In a crystal of molecules, the gap in r²SCAN+rVV10 was typically 35 to 45% narrower than by G₀W₀ in our tests."], "values": {"mean_charges_e": {"S": 0.45, "Cl": -0.22}, "mean_basin_volumes_Å3": {"S": 21.3, "Cl": 27.1}}, "structure": {"cell": {"a": 3.936, "b": 9.079, "c": 16.91}, "sites": [["S", "4a", 0.129, 0.2088, 0.3553], ["S", "4a", 0.2343, 0.3031, 0.8096], ["Cl", "4a", 0.0289, 0.2974, 0.921], ["Cl", "4a", 0.0229, 0.5199, 0.0917], ["Cl", "4a", 0.0587, 0.4983, 0.7669], ["Cl", "4a", 0.0686, 0.8646, 0.0733]], "relaxed_in": "r²SCAN+rVV10", "starting_structure": "a measured one from the Crystallography Open Database"}, "ground_state": {"method": "r²SCAN+rVV10", "program": "our DFT code", "energy_above_hull_meV_per_atom": 61, "magnetic_order": "none"}, "notes_on_the_results": {"notes": ["The remaining notes are on the crystal's structure and ground state.", "Its volume ends 6% smaller than in the measured structure from which it began. The calculation leaves out thermal and zero-point expansion."]}, "run_times": {"this_property": ["Our DFT code, r²SCAN+rVV10 single point with Bader charges (24 atoms, 72 k-points): 52 s on 16 vCPUs (Intel Xeon)."]}}